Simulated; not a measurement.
{"formula": "Sr2MgGa4Ge3", "space_group": "P-4m2", "property": "Bader charges", "method": {"name": "r²SCAN, with Bader's analysis of the density", "program": "our DFT code", "known_error": "In our tests on over 100 crystals, our DFT code's and VASP's mean charges of an element differed by 0.01 e in the median, and by about 0.3 e at most, in perchlorates, where our DFT code's match a calculation with all the electrons."}, "notes": ["Sites are numbered by element in the order of the structure's list, and are given only where an element's atoms differ by 0.05 e or more.", "A Bader charge is not an oxidation state: in a salt it's usually smaller, and in an alloy it also counts how the atoms share the space.", "Our own script averages the atoms' charges, and gives any maximum of the density on a bond between two like atoms of a non-metal or metalloid to those atoms.", "Electrons between the atoms, as in an electride, count as an atom's unless the density has a maximum there."], "structure": {"cell": {"a": 4.457, "c": 11.292}, "sites": [["Sr", "2g", 0, 0.5, 0.2571], ["Mg", "1a", 0, 0, 0], ["Ga", "1c", 0.5, 0.5, 0.5], ["Ga", "1d", 0, 0, 0.5], ["Ga", "2g", 0, 0.5, 0.8592], ["Ge", "1b", 0.5, 0.5, 0], ["Ge", "2g", 0, 0.5, 0.6246]], "relaxed_in": "r²SCAN", "starting_structure": "a calculated one from the Alexandria database"}, "values": {"mean_charges_e": {"Sr": 1.38, "Mg": 1.46, "Ga": -0.45, "Ge": -0.81}, "charges_of_unlike_sites_e": {"Ga1": 0.04, "Ga2": 0.03, "Ga3": -0.93, "Ge1": -0.85, "Ge2": -0.79}, "mean_basin_volumes_Å3": {"Sr": 20.3, "Mg": 7.7, "Ga": 24.0, "Ge": 26.7}}, "ground_state": {"method": "r²SCAN", "program": "our DFT code", "energy_above_hull_meV_per_atom": 139, "magnetic_order": "none"}, "run_times": {"this_property": ["Our DFT code, r²SCAN single point with Bader charges (10 atoms, 384 k-points): 33 s on 4 vCPUs (AMD EPYC)."]}}